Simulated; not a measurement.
{"material": "amorphous SiO₂/largely crystalline HfO₂ with an oxide layer of 75% Li and 25% Y", "family": "dipole layers between amorphous silica and largely crystalline hafnia", "design": {"dopant": "Y", "codopant": "Li", "share": 75}, "added_cations_1e14_per_cm2": {"Li": 5.44, "Y": 1.81}, "method": "Learned potentials made this structure. NEP89 quenched the two films, and PET-MAD relaxed them, and then, with every mass set to 25 u, melted the middle of the stack at 5000 K, held it at 3200 K for 4.5 ps, cooled it to 1400 K in 9 ps and then to 100 K, and relaxed it. r²SCAN at 500 eV (PAW, Γ point, dipole correction) then relaxed it for up to 12 steps, towards 0.12 eV/Å. Atoms tagged 0 stayed where the potentials put them, and those tagged 2 moved as one body. The undoped stacks' and crystalline oxides' values were calculated beforehand in the DFT code, with the same PAW files. A threshold shift is the vacuum step of a blank, which is the same stack with a layer of HfO₂, less this stack's.", "check_against_measurements": "This method missed its check: for six elements, differences between mean shifts were 0.32 V off, where 0.25 was allowed and predicting no change gives 0.44. That supports a large change's direction, and not its size. The other quantities are unchecked. No measured shift was compared for Li. Measured with Y alone, in other stacks: −0.14 V for 0.1 nm of its oxide, and −0.22 V for 0.7 nm (Zheng et al., IEEE Transactions on Electron Devices, 2022).", "limits": "There is no silicon channel, gate metal or fixed charge, and the layer was put at the interface by hand. The potentials have no explicit long-range electrostatics. PET-MAD's energies favour large dipoles more than r²SCAN's do, so it probably exaggerates differences between layers. The slab's free faces can set its gap. The melt's height is fixed by an assumed volume for each oxide, which the added thickness mostly repeats.", "note": "This is one small glass. Its step scatters from glass to glass by 0.6 to 1.2 V, depending on the layer, so only the mean of many is a prediction. A state's shares are as the DFT code divides it among the atoms, and another division would give other shares.", "zero_of_the_shifts": "The blank only adds HfO₂ to HfO₂, which should shift nothing, yet its vacuum step lies 0.26 ± 0.05 V from that of the stack with no layer, for an unknown cause. So the zero of these shifts is unsure by about that much, and those from the blank were mostly more negative than the measured ones.", "threshold_shift_of_all_cells_V": {"mean": -0.751, "standard_error": 0.082, "cells": 127, "mean_from_the_stack_with_no_layer": -0.49}, "r2SCAN": {"vacuum_step_hafnia_less_silica_eV": 1.142, "slab_gap_eV": 3.407, "highest_filled_state_shares": {"O": 0.96, "Si": 0.0, "Hf": 0.04, "Y": 0.0, "Li": 0.0}, "lowest_empty_state_shares": {"O": 0.73, "Si": 0.24, "Hf": 0.0, "Y": 0.0, "Li": 0.02}, "threshold_shift_V": -3.0, "largest_force_left_eV_per_angstrom": 0.12, "dopants": {"Li": {"effective_coordination_number": 3.17, "oxygen_bond_angstrom": 1.931, "share_of_its_oxygens_on_Si": 0.42, "share_of_its_oxygens_on_Hf": 0.58}, "Y": {"effective_coordination_number": 5.09, "oxygen_bond_angstrom": 2.284, "share_of_its_oxygens_on_Si": 0.27, "share_of_its_oxygens_on_Hf": 0.82}}, "Si_O_Si_bridges": 44, "oxygens_on_one_Si": 8, "O_O_bonds": 0}, "structure_from_the_learned_potentials": {"cell_angstrom": [10.5, 10.5, 28.0], "elements": "O O Si O Si O O O O O Si Si O O O O O O O Si O O Si O O O O O Si O O O O Si O Si O Si O O Si O O O Si O O O Si O Si Si Si Si Si O O O O O O O O O Si Si Si Si O Si O Si Hf O O O Hf Hf O O O O O O Hf Hf O O O O O O O O O O O O O O O Hf Hf O O Hf Hf O O Hf Hf O O O Hf O O Hf Hf Hf O Hf O O O O O Hf O O Hf Hf O Hf O O O O Hf Hf O O Hf Hf Y O Li Y Li Li O O O Li O Li Li O", "tags": "00010011011110000011101100110101000001010110010010111111110011111000000011221221212122212111122122222211211112222122112211212112221121111212111211111111111111", "positions_angstrom": [[3.497, 2.172, 6.422], [4.709, 10.22, 8.749], [0.591, 2.062, 8.784], [7.429, 2.542, 9.56], [2.102, 1.363, 6.432], [1.678, 7.81, 5.324], [0.705, 1.936, 10.368], [4.322, 5.022, 13.076], [9.574, 1.588, 8.44], [8.673, 0.221, 10.512], [6.893, 4.036, 9.915], [9.386, 5.145, 11.584], [5.611, 4.098, 10.891], [1.025, 2.388, 5.767], [9.637, 4.157, 6.515], [4.038, 8.484, 5.976], [7.383, 0.137, 8.391], [5.687, 0.768, 6.582], [5.066, 8.048, 10.707], [4.208, 4.662, 11.533], [10.087, 6.238, 10.596], [10.448, 8.305, 9.057], [4.714, 1.038, 9.766], [8.101, 4.713, 10.702], [1.365, 6.654, 7.705], [8.922, 6.267, 8.136], [8.287, 8.069, 10.247], [2.439, 8.095, 9.934], [2.509, 8.99, 6.082], [9.506, 9.118, 12.553], [2.26, 10.498, 5.557], [3.252, 1.026, 10.528], [4.19, 7.248, 8.353], [8.236, 1.189, 9.259], [9.948, 6.637, 5.79], [6.011, 10.142, 7.724], [7.526, 5.428, 6.095], [3.897, 7.294, 9.934], [5.747, 3.474, 6.497], [4.626, 9.682, 12.65], [4.978, 2.168, 7.037], [8.801, 5.598, 13.019], [0.025, 4.006, 11.775], [4.911, 2.234, 8.68], [9.001, 5.64, 6.644], [6.984, 9.302, 11.999], [5.216, 6.1, 6.457], [1.629, 1.094, 7.981], [0.204, 2.406, 11.873], [0.963, 3.523, 8.144], [5.618, 8.46, 12.192], [9.365, 7.147, 9.463], [5.414, 0.6, 12.548], [2.994, 2.031, 11.864], [8.45, 9.32, 11.323], [3.663, 5.859, 10.575], [5.65, 7.29, 13.232], [1.589, 1.908, 12.674], [6.573, 4.87, 8.55], [2.074, 9.091, 7.635], [8.47, 7.848, 14.688], [5.772, 0.961, 10.962], [9.432, 1.751, 12.519], [4.211, 1.716, 12.899], [9.451, 9.077, 14.239], [6.244, 4.941, 6.943], [4.938, 7.596, 6.985], [1.471, 7.997, 8.63], [6.199, 8.6, 7.257], [1.042, 6.544, 6.106], [1.518, 5.007, 5.822], [0.704, 3.779, 6.542], [7.862, 7.564, 16.605], [2.649, 5.328, 16.796], [6.334, 6.591, 20.86], [9.834, 4.068, 20.671], [5.384, 2.306, 15.042], [8.084, 5.476, 21.153], [8.079, 9.355, 22.606], [1.889, 0.401, 16.158], [6.334, 4.067, 20.669], [7.944, 5.886, 18.864], [2.833, 6.59, 20.862], [1.029, 5.923, 14.475], [4.583, 5.477, 21.152], [1.082, 0.228, 21.138], [8.087, 6.916, 22.673], [8.265, 0.813, 18.941], [9.833, 1.348, 20.852], [6.755, 9.343, 16.365], [1.704, 2.583, 18.191], [6.901, 3.281, 13.736], [3.994, 10.018, 18.125], [4.581, 9.356, 22.61], [4.583, 6.915, 22.676], [4.502, 5.441, 19.051], [6.33, 9.319, 20.657], [4.582, 4.102, 22.622], [9.834, 6.594, 20.851], [4.581, 1.66, 22.667], [9.834, 9.322, 20.655], [6.334, 8.066, 22.243], [4.761, 9.043, 16.574], [9.688, 3.38, 14.822], [2.833, 9.317, 20.656], [9.695, 5.326, 14.873], [10.236, 1.876, 18.66], [9.876, 1.054, 16.905], [6.467, 0.895, 13.673], [1.082, 5.476, 21.151], [9.834, 8.064, 22.238], [1.084, 4.102, 22.623], [1.083, 1.66, 22.669], [3.11, 3.495, 11.25], [2.833, 8.065, 22.243], [2.832, 1.343, 20.851], [7.168, 1.912, 16.062], [2.886, 4.276, 18.511], [9.833, 2.81, 22.25], [6.333, 2.809, 22.249], [1.601, 8.206, 17.571], [1.794, 6.935, 16.046], [8.082, 4.102, 22.625], [10.113, 6.31, 16.707], [2.831, 4.066, 20.667], [9.072, 8.987, 17.381], [1.158, 5.356, 19.091], [4.581, 0.227, 21.137], [1.078, 6.915, 22.673], [6.333, 1.343, 20.854], [7.992, 0.319, 17.049], [0.516, 9.75, 16.987], [8.083, 1.66, 22.671], [9.8, 5.322, 18.41], [0.925, 0.149, 18.921], [4.388, 2.966, 17.964], [5.381, 4.293, 15.667], [1.082, 9.355, 22.609], [8.371, 1.994, 14.237], [8.083, 0.23, 21.137], [3.367, 2.532, 15.466], [5.952, 7.257, 17.364], [3.279, 1.366, 17.209], [2.833, 2.809, 22.247], [6.076, 4.822, 17.735], [3.535, 7.833, 15.465], [3.442, 4.368, 15.386], [6.466, 5.34, 14.015], [2.55, 10.268, 9.184], [3.886, 6.893, 13.812], [8.867, 0.014, 14.777], [4.754, 0.491, 15.903], [0.353, 8.796, 15.054], [1.798, 1.698, 14.796], [7.753, 5.622, 15.833], [2.501, 9.106, 18.914], [6.252, 7.674, 19.288], [9.42, 3.54, 17.898]]}, "structure_after_r2SCAN": {"cell_angstrom": [10.5, 10.5, 28.0], "elements": "O O Si O Si O O O O O Si Si O O O O O O O Si O O Si O O O O O Si O O O O Si O Si O Si O O Si O O O Si O O O Si O Si Si Si Si Si O O O O O O O O O Si Si Si Si O Si O Si Hf O O O Hf Hf O O O O O O Hf Hf O O O O O O O O O O O O O O O Hf Hf O O Hf Hf O O Hf Hf O O O Hf O O Hf Hf Hf O Hf O O O O O Hf O O Hf Hf O Hf O O O O Hf Hf O O Hf Hf Y O Li Y Li Li O O O Li O Li Li O", "tags": "00010011011110000011101100110101000001010110010010111111110011111000000011221221212122212111122122222211211112222122112211212112221121111212111211111111111111", "positions_angstrom": [[3.497, 2.172, 6.422], [4.709, 10.22, 8.749], [0.591, 2.062, 8.784], [7.4, 2.528, 9.528], [2.102, 1.363, 6.432], [1.678, 7.81, 5.324], [0.766, 1.949, 10.352], [4.324, 4.998, 13.09], [9.574, 1.588, 8.44], [8.699, 0.213, 10.48], [6.954, 4.043, 9.905], [9.471, 5.159, 11.5], [5.73, 4.218, 10.934], [1.025, 2.388, 5.767], [9.637, 4.157, 6.515], [4.038, 8.484, 5.976], [7.383, 0.137, 8.391], [5.687, 0.768, 6.582], [5.087, 8.156, 10.639], [4.275, 4.693, 11.533], [10.173, 6.263, 10.534], [10.448, 8.305, 9.057], [4.724, 1.033, 9.761], [8.275, 4.646, 10.54], [1.365, 6.654, 7.705], [8.922, 6.267, 8.136], [8.283, 8.053, 10.226], [2.444, 8.111, 9.927], [2.509, 8.99, 6.082], [9.615, 9.121, 12.451], [2.26, 10.498, 5.557], [3.274, 1.016, 10.535], [4.19, 7.248, 8.353], [8.236, 1.189, 9.259], [9.948, 6.637, 5.79], [6.011, 10.142, 7.724], [7.526, 5.428, 6.095], [3.918, 7.339, 9.938], [5.747, 3.474, 6.497], [4.696, 9.72, 12.639], [4.978, 2.168, 7.037], [8.784, 5.676, 12.849], [0.144, 4.068, 11.725], [4.911, 2.234, 8.68], [9.001, 5.64, 6.644], [7.047, 9.312, 11.986], [5.216, 6.1, 6.457], [1.629, 1.094, 7.981], [0.281, 2.468, 11.848], [0.963, 3.523, 8.144], [5.663, 8.502, 12.136], [9.372, 7.15, 9.453], [5.49, 0.635, 12.526], [3.066, 2.068, 11.841], [8.501, 9.315, 11.295], [3.72, 5.919, 10.615], [5.676, 7.268, 13.091], [1.664, 1.995, 12.65], [6.573, 4.87, 8.55], [2.074, 9.091, 7.635], [8.692, 7.841, 14.609], [5.812, 0.962, 10.923], [9.483, 1.808, 12.41], [4.286, 1.75, 12.855], [9.58, 9.135, 14.144], [6.244, 4.941, 6.943], [4.938, 7.596, 6.985], [1.471, 7.997, 8.63], [6.199, 8.6, 7.257], [1.042, 6.544, 6.106], [1.518, 5.007, 5.822], [0.704, 3.779, 6.542], [7.964, 7.626, 16.569], [2.738, 5.444, 16.476], [6.489, 6.853, 20.569], [9.989, 4.33, 20.379], [5.476, 2.388, 14.966], [8.239, 5.738, 20.861], [8.235, 9.617, 22.315], [2.053, 0.473, 15.991], [6.489, 4.328, 20.377], [8.115, 6.214, 18.531], [2.988, 6.852, 20.57], [1.062, 6.16, 14.195], [4.738, 5.738, 20.861], [1.237, 0.49, 20.847], [8.242, 7.178, 22.381], [8.405, 0.979, 18.688], [9.988, 1.609, 20.561], [6.906, 9.415, 16.13], [1.779, 2.794, 17.914], [6.97, 3.343, 13.597], [4.147, 10.064, 17.955], [4.736, 9.618, 22.318], [4.739, 7.177, 22.384], [4.633, 5.611, 18.753], [6.486, 9.581, 20.365], [4.737, 4.364, 22.33], [9.989, 6.855, 20.559], [4.736, 1.922, 22.375], [9.989, 9.584, 20.363], [6.489, 8.327, 21.951], [4.906, 9.122, 16.378], [9.755, 3.584, 14.616], [2.988, 9.578, 20.364], [9.765, 5.556, 14.691], [10.334, 2.064, 18.362], [9.999, 1.186, 16.632], [6.568, 0.956, 13.603], [1.237, 5.738, 20.86], [9.989, 8.326, 21.946], [1.239, 4.364, 22.332], [1.238, 1.921, 22.378], [3.239, 3.498, 11.156], [2.988, 8.327, 21.952], [2.988, 1.605, 20.559], [7.311, 2.034, 15.936], [3.014, 4.452, 18.216], [9.988, 3.071, 21.959], [6.488, 3.071, 21.957], [1.725, 8.288, 17.395], [1.881, 7.09, 15.805], [8.237, 4.364, 22.333], [10.27, 6.425, 16.515], [2.987, 4.328, 20.376], [9.222, 9.102, 17.2], [1.333, 5.578, 18.805], [4.737, 0.489, 20.845], [1.234, 7.177, 22.381], [6.488, 1.605, 20.563], [8.128, 0.382, 16.825], [0.676, 9.868, 16.874], [8.238, 1.922, 22.379], [9.954, 5.465, 18.216], [1.103, 0.383, 18.658], [4.514, 3.038, 17.84], [5.506, 4.368, 15.596], [1.237, 9.617, 22.317], [8.474, 2.134, 14.159], [8.238, 0.492, 20.846], [3.47, 2.632, 15.36], [6.012, 7.446, 17.21], [3.374, 1.437, 17.118], [2.988, 3.071, 21.955], [6.265, 4.824, 17.644], [3.647, 7.954, 15.256], [3.589, 4.461, 15.129], [6.548, 5.39, 13.959], [2.491, 10.264, 9.304], [3.926, 6.894, 13.693], [8.94, 0.071, 14.605], [4.902, 0.615, 15.815], [0.51, 8.938, 14.914], [1.904, 1.824, 14.736], [7.831, 5.727, 15.719], [2.797, 8.947, 18.717], [6.237, 7.975, 19.065], [9.424, 3.716, 17.695]]}, "run_times": ["melt and quench of 2 cells with the learned potential PET-MAD, 64 runs (158 atoms): 1,985 to 5,179 s each on 4 vCPUs (AMD EPYC, Intel Xeon).", "r²SCAN relaxation, 127 runs (158 atoms): 90 to 595 s each on 16 vCPUs (AMD EPYC, Intel Xeon).", "HSE06 single point, 4 runs (158 atoms): 403 to 1,016 s each on 16 vCPUs (AMD EPYC, Intel Xeon)."]}